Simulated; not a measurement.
{"formula": "Ag2InBSe4", "space_group": "I-4", "property": "effective masses", "method": {"name": "r²SCAN without spin–orbit coupling or phonons, as the bare bands' conductivity masses, averaged over each edge's carriers at 300 K", "program": "The DFT code and BoltzTraP2 26.3.1", "known_error": "In our tests against HSE06 with spin–orbit coupling, r²SCAN's mean masses were 8% off for the electrons of 12 semiconductors and 13% off for the holes of nine, which were mostly too light."}, "notes": ["A carrier's mass is the harmonic mean over directions.", "The distance to the next band is the least at one k-point, among the states within 0.1 eV of the edge.", "Coordinates of k are in the reciprocal axes of the conventional cell.", "The remaining notes are on the crystal's structure and ground state.", "r²SCAN puts Cu's and Ag's filled d levels too high, so such a compound's gap is typically 0.6 to 1.1 eV too narrow, and can close."], "values": {"electron_mass_mₑ": 0.13, "electron_masses_by_direction_mₑ": {"in the ab plane": 0.13, "along c": 0.12}, "electron_density_of_states_mass_mₑ": 0.12, "effective_density_of_conduction_states_at_300_K_per_cm3": 1e+18, "conduction_bottom_at": "Γ", "distance_to_the_next_conduction_band_eV": 1.58, "hole_mass_mₑ": 0.85, "hole_masses_by_direction_mₑ": {"in the ab plane": 0.7, "along c": 1.5}, "hole_density_of_states_mass_mₑ": 2.1, "effective_density_of_valence_states_at_300_K_per_cm3": 7.4e+19, "valence_top_at": "near k = (0.55, 0, 0)", "distance_to_the_next_valence_band_eV": 0.81}, "structure": {"cell": {"a": 5.925, "c": 10.703}, "sites": [["Ag", "2a", 0, 0, 0], ["Ag", "2c", 0, 0.5, 0.25], ["In", "2b", 0, 0, 0.5], ["B", "2d", 0, 0.5, 0.75], ["Se", "8g", 0.2073, 0.2939, 0.8573]], "relaxed_in": "r²SCAN", "starting_structure": "a calculated one, made by putting other elements into a structure from the Materials Project or the Crystallography Open Database and relaxing it with the learned potential PET-OMat"}, "ground_state": {"method": "r²SCAN", "program": "dft", "energy_above_hull_meV_per_atom": 32, "magnetic_order": "none"}, "run_times": {"this_property": ["r²SCAN single point with band energies, 2 runs (8 atoms, 128 k-points): 15 s (bands at 48 k-points) and 19 s (bands at 100 k-points) on 4 vCPUs (AMD EPYC).", "r²SCAN single point with band energies, 4 runs (8 atoms, 128 k-points): from 13 s (bands at 291 k-points) to 27 s (bands at 320 k-points) on 16 vCPUs, summing to 73 s.", "BoltzTraP2, band interpolation and Boltzmann transport (8 atoms, 4 bands, 651 irreducible k-points): 30 s on 4 vCPUs (AMD EPYC).", "Together these used 24 vCPU-minutes."]}}